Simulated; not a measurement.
{"formula": "La4C2Br5", "space_group": "Immm", "property": "plasma frequency and Fermi velocity", "method": {"name": "r²SCAN+rVV10", "program": "The DFT code and BoltzTraP2 26.3.1", "known_error": "In our tests on 28 metals, its plasma frequencies missed the measured ones by 13% in the median and were mostly too high, most of all in the magnets Fe and FeSn, at 1.7 and 2.6 times the measured."}, "notes": ["BoltzTraP2 interpolated the bands from 312 irreducible k-points. The sums over the Fermi surface are at 300 K, without spin–orbit coupling. The plasma frequency is Drude's, unscreened. All electrons are taken to have one mean free path λ, which isn't calculated. Correlations that make electrons heavier are left out."], "caution": "Some of these results are doubtful; see the notes after them.", "values": {"plasma_frequency_eV": 1.76, "rms_fermi_velocity_1e5_m_per_s": 4.13, "resistivity_times_mean_free_path_1e-16_ohm_m2": 70.7, "lowest_plasma_frequency_eV": 0.26, "highest_plasma_frequency_eV": 2.91, "resistivity_times_mean_free_path_along_best_axis_1e-16_ohm_m2": 26.4, "resistivity_times_mean_free_path_along_worst_axis_1e-16_ohm_m2": null}, "structure": {"cell": {"a": 3.989, "b": 8.294, "c": 18.1}, "sites": [["La", "4g", 0, 0.2949, 0], ["La", "4i", 0, 0, 0.3329], ["C", "4i", 0, 0, 0.4607], ["Br", "2b", 0, 0.5, 0.5], ["Br", "8l", 0, 0.2184, 0.1661]], "relaxed_in": "r²SCAN+rVV10", "starting_structure": "a calculated one from the Materials Project"}, "ground_state": {"method": "r²SCAN+rVV10", "program": "dft", "energy_above_hull_meV_per_atom": 0, "magnetic_order": "none"}, "notes_on_the_results": {"notes": ["The plasma frequency is 2.91 eV along a, 0.85 along b and 0.26 along c, with a root mean square of 1.76. On their own k-mesh, these sums have 0.19 states per eV and atom at the Fermi level.", "The resistivity times λ is 26.4 × 10⁻¹⁶ Ω m² along a, 244 along b and 2300 along c, with a harmonic mean of 70.7. A product of over 999 isn't given as a value, since it is only rough, and the k-mesh's noise can make it far too low.", "Its free electrons move almost only along one direction. Such a metal often opens a gap by a Peierls distortion, which needs a larger cell or less symmetry than the relaxation allows.", "The remaining notes are on the crystal's structure and ground state.", "An estimate puts this formula's other structure higher. It rests on a stored DFT result in the DFT code's r²SCAN, shifted by a fit to the scale of the DFT code's r²SCAN+rVV10. Only the shift depends on a structure that a learned potential relaxed."]}, "run_times": {"this_property": ["r²SCAN+rVV10 single point with band energies, 5 runs (11 atoms, 160 k-points): from 10 s (bands at 60 k-points) to 23 s (bands at 312 k-points) on 16 vCPUs (AMD EPYC), summing to 88 s.", "BoltzTraP2, band interpolation and Boltzmann transport, 3 runs (11 atoms, 4 bands): from 2 s (312 irreducible k-points) to 3 s (141 irreducible k-points) on 4 vCPUs (AMD EPYC), summing to 8 s.", "Together these used 24 vCPU-minutes."]}}